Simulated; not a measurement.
{"formula": "Ti2S3", "space_group": "C2/c", "property": "band gap", "method": {"name": "HSE06, without phonons or spin–orbit coupling", "program": "dft", "known_error": "We have no test on such magnets, and in our tests on 44 magnetic insulators of 3d metals HSE06 missed the measured gap by 0.7 eV on average."}, "notes": ["Whether the gap is direct is judged in the zone of the magnetic cell, which is twice as large as the crystal's primitive cell and folds its bands.", "HSE06 can hold up moments and open a false gap in a compound that is really a metal, as many with one d electron or a mixed valence are.", "The remaining notes are on the crystal's structure and ground state.", "The crystal lies 47 meV per atom above another structure of this formula, one built by analogy with a form of Hf₂Se₃, in space group Cc."], "caution": "Some of these results are doubtful; see the notes after them.", "values": {"band_gap_eV": 0.49, "gap_type": "indirect", "least_direct_gap_eV": 0.8, "sizes_of_the_largest_moments_within_atomic_spheres_μB": {"Ti": 0.69}}, "structure": {"cell": {"a": 10.379, "b": 5.971, "c": 11.785, "beta": 106.87}, "sites": [["Ti", "8f", 0.0458, 0.0838, 0.8832], ["Ti", "8f", 0.125, 0.4156, 0.1209], ["S", "4c", 0.25, 0.25, 0], ["S", "4e", 0, 0.5873, 0.25], ["S", "8f", 0.0879, 0.2529, 0.4989], ["S", "8f", 0.1639, 0.0795, 0.2477]], "relaxed_in": "r²SCAN", "starting_structure": "a calculated one from the Materials Project"}, "ground_state": {"method": "r²SCAN", "program": "dft", "energy_above_hull_meV_per_atom": 47, "band_gap_eV": 0.0, "magnetic_order": "antiferromagnetic", "kind_of_order_is_decided_in_this_method": false}, "notes_on_the_results": {"notes": ["HSE06's state is the lower of two that were found with the d or f orbitals filled differently, by 9 meV per atom.", "The remaining notes are on the crystal's structure and ground state.", "The magnetic order is undecided, since the lowest states are too close to rank with confidence. DFT often gives a metal weak moments that the real one lacks, so this one's may not be real."]}, "run_times": {"this_property": ["HSE06 single point with band energies, 3 runs (40 atoms, 16 k-points, spin-polarised): from 2.3 min to 3.6 min (both of those: bands at 10 k-points) on 32 vCPUs (AMD EPYC), summing to 8.6 min.", "PBEsol+U single point, 2 runs (40 atoms, 9 k-points, spin-polarised): 24 to 26 s each on 4 vCPUs (AMD EPYC).", "PBEsol+U search for the lowest filling of the orbitals (40 atoms, 9 k-points, spin-polarised, light settings): 7.5 min on 16 vCPUs (AMD EPYC).", "Together these used 6.7 vCPU-hours."]}}